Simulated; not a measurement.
{"formula": "RbFe(SeO3)(SeO4)", "space_group": "R-3m", "property": "orbital make-up of the electronic states", "method": {"name": "r²SCAN+U (U = 2.5 eV on Fe), with Löwdin's projections of the states", "program": "our DFT code", "known_error": "In our tests on eleven compounds of Cr to Ni, VASP's U, which acts on other orbitals than our DFT code's, gave the d states 1 to 9 points more of the valence edge, in one made the lowest empty state another band's, and moved the d states' centre up by up to 0.4 eV and the anion's p down by up to 0.6 in the five where those were compared, while another choice of orbitals often changes a share by 10 to 60% of itself."}, "notes": ["Our DFT code projects the states on free atoms' orbitals, made orthogonal by Löwdin's method, and our own script averages over energy, so counts and shares are approximate.", "A shell's centre is the mean energy of the middle 80% of its filled states, over all its element's atoms, and its marks are the means around their 10% and 90% points. Its count includes its share of the bonds, so a formally empty shell has one too.", "What a shell has below the lowest energy that is counted, as in the 2s bands of N, O and F, is left out, so its count can be short.", "Energies are from the valence-band top, and states are counted down to −12 eV, or −17 for Rb 4p. A shell may have gaps between its marks, so its centre is a mean and needn't be a level. Weight in a distant band can pull a mark far out, and the centre too.", "The U lowers the filled states of the shell that it acts on and raises the empty ones, so these figures depend on its size.", "The shares of the highest filled and the lowest empty state are means over any states that are degenerate with them. Those within 0.3 eV can differ, since a flatter band nearby can outweigh that state.", "The rest of the states lies in shells that aren't named, such as most elements' outer s, or in no orbital, as between the atoms. Most metals' empty p shells aren't projected on, so their neighbours' counts and shares take in part of that weight.", "These states are calculated without spin–orbit coupling, which would split Rb 4p and Se 4p.", "The remaining notes are on the crystal's structure and ground state.", "In our tests on oxides, the gap in r²SCAN with a U missed measured ones by 0.5 eV on average, and was about as often too wide as too narrow.", "r²SCAN+U can choose the wrong magnetic order, or give one to a crystal that really has none."], "caution": "The crystal's structure or ground state is in some doubt; see the notes after the results.", "values": {"filled_shells": {"Rb 4p": {"electrons_per_atom": 6.0, "centre_eV": -7.95, "lower_mark_eV": -8.1, "upper_mark_eV": -7.8}, "Fe 3d": {"electrons_per_atom": 5.6, "centre_eV": -5.6, "lower_mark_eV": -7.2, "upper_mark_eV": -1.7}, "Se 4p": {"electrons_per_atom": 1.7, "centre_eV": -4.85, "lower_mark_eV": -6.8, "upper_mark_eV": -1.2}, "O 2p": {"electrons_per_atom": 4.9, "centre_eV": -2.35, "lower_mark_eV": -6.4, "upper_mark_eV": -0.4}}, "shares_within_0.3_eV_of_the_valence_band_top_percent": {"O 2p": 85, "Se 4p": 5, "Fe 3d": 4, "the rest": 6}, "shares_within_0.3_eV_of_the_conduction_band_bottom_percent": {"Fe 3d": 88, "O 2p": 7, "Se 4p": 2, "the rest": 2}, "shares_of_the_highest_filled_state_percent": {"O 2p": 89, "Fe 3d": 9, "the rest": 2}, "shares_of_the_lowest_empty_state_percent": {"Fe 3d": 87, "O 2p": 5, "Se 4p": 4, "the rest": 4}}, "structure": {"cell": {"a": 5.447, "c": 40.867}, "sites": [["Rb", "3a", 0, 0, 0], ["Rb", "3b", 0, 0, 0.5], ["Fe", "6c", 0, 0, 0.0981], ["Se", "6c", 0, 0, 0.2289], ["Se", "6c", 0, 0, 0.385], ["O", "6c", 0, 0, 0.3455], ["O", "18h", 0.1594, 0.8406, 0.791], ["O", "18h", 0.1646, 0.8354, 0.6012]], "relaxed_in": "r²SCAN+U (U = 2.5 eV on Fe)", "starting_structure": "a measured one from the Crystallography Open Database"}, "ground_state": {"method": "r²SCAN+U", "program": "our DFT code", "energy_above_hull_meV_per_atom": 0, "magnetic_order": "antiferromagnetic"}, "notes_on_the_results": {"notes": ["The highest energy at which Rb 4p holds most of the states is −7.80 eV, and the next band begins 0.40 eV above that.", "The remaining notes are on the crystal's structure and ground state.", "A non-collinear magnetic order, of which none was calculated, is likely to be lower."]}, "run_times": {"this_property": ["Our DFT code, r²SCAN+U single point with density of states (44 atoms, 75 k-points, 726-point k-mesh for the density of states, spin-polarised): 6.9 min on 16 vCPUs (AMD EPYC)."]}}